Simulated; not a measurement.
{"formula": "Sc2MoRh9", "space_group": "P4/mmm", "property": "electric field gradients and quadrupole couplings", "method": {"name": "r²SCAN", "program": "dft", "known_error": "In our tests on 74 crystals, 83 quadrupole couplings of various elements lay typically 10% from the measured ones, and within 25% four times in five, though small ones can be far off."}, "notes": ["The gradients are for atoms at rest. Vzz is the tensor's principal value of largest size. A coupling is the size of eQVzz/h, for the isotope's tabulated quadrupole moment Q (Stone, IAEA, INDC(NDS)-0833, 2021). A site's number counts its element's sites in the structure's order."], "caution": "Some of these results are doubtful; see the notes after them.", "structure": {"cell": {"a": 3.866, "c": 11.674}, "sites": [["Sc", "2g", 0, 0, 0.3334], ["Mo", "1a", 0, 0, 0], ["Rh", "1c", 0.5, 0.5, 0], ["Rh", "2e", 0, 0.5, 0.5], ["Rh", "2h", 0.5, 0.5, 0.3301], ["Rh", "4i", 0, 0.5, 0.1578]], "relaxed_in": "r²SCAN", "starting_structure": "a calculated one from the Alexandria database"}, "values": {"sites": {"Sc": {"Vzz_1e21_V_per_m2": 0.44, "asymmetry": 0.0, "Vzz_axis": "along c", "isotope": "45Sc", "quadrupole_coupling_size_MHz": 2.33, "highest_NQR_line_MHz": 0.499}, "Mo": {"Vzz_1e21_V_per_m2": -0.48, "asymmetry": 0.0, "isotope": "95Mo", "quadrupole_coupling_size_MHz": 0.256, "highest_NQR_line_MHz": 0.077}, "Rh1": {"Vzz_1e21_V_per_m2": -2.24, "asymmetry": 0.0}, "Rh2": {"Vzz_1e21_V_per_m2": -5.33, "asymmetry": 0.5}, "Rh3": {"Vzz_1e21_V_per_m2": -5.03, "asymmetry": 0.0}, "Rh4": {"Vzz_1e21_V_per_m2": -3.2, "asymmetry": 0.17}}}, "ground_state": {"method": "r²SCAN", "program": "dft", "energy_above_hull_meV_per_atom": 15, "magnetic_order": "none"}, "notes_on_the_results": {"notes": ["At Mo, Rh1, Rh2, Rh3 and Rh4, a coarser mesh of k-points may change the gradient by up to a quarter, or by 0.04 × 10²¹ V/m² where it is small."]}, "run_times": {"this_property": ["r²SCAN single point with electric field gradients (12 atoms, 1,152 k-points): 14 s on 16 vCPUs (AMD EPYC).", "r²SCAN single point with electric field gradients (12 atoms, 486 k-points): 26 s on 4 vCPUs (AMD EPYC).", "Together these used 5.5 vCPU-minutes."]}}